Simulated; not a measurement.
{"formula": "Ca5Sn2As6", "space_group": "Pbam", "property": "effective masses", "method": {"name": "r²SCAN+rVV10 without spin–orbit coupling or phonons, as the bare bands' conductivity masses, averaged over each edge's carriers at 300 K", "program": "The DFT code and BoltzTraP2 26.3.1", "known_error": "In our tests against HSE06 with spin–orbit coupling, r²SCAN's mean masses were 8% off for the electrons of 12 semiconductors and 13% off for the holes of nine, which were mostly too light."}, "notes": ["A carrier's mass is the harmonic mean over directions.", "The distance to the next band is the least at one k-point, among the states within 0.1 eV of the edge.", "Coordinates of k are in the reciprocal axes of the conventional cell."], "caution": "The crystal's structure or ground state is in some doubt; see the notes after the results.", "structure": {"cell": {"a": 11.806, "b": 13.577, "c": 4.124}, "sites": [["Ca", "2a", 0, 0, 0], ["Ca", "4g", 0.1234, 0.2396, 0], ["Ca", "4g", 0.128, 0.5656, 0], ["Sn", "4h", 0.2141, 0.8927, 0.5], ["As", "4g", 0.1259, 0.7982, 0], ["As", "4h", 0.0674, 0.3877, 0.5], ["As", "4h", 0.1693, 0.0808, 0.5]], "relaxed_in": "r²SCAN+rVV10", "starting_structure": "a calculated one from the Materials Project"}, "values": {"electron_mass_mₑ": 0.2, "electron_masses_by_direction_mₑ": {"along c": 0.15, "along b": 0.22, "along a": 0.27}, "electron_density_of_states_mass_mₑ": 0.18, "effective_density_of_conduction_states_at_300_K_per_cm3": 1.9e+18, "conduction_bottom_at": "Γ", "distance_to_the_next_conduction_band_eV": 0.25, "hole_mass_mₑ": 0.39, "hole_masses_by_direction_mₑ": {"along b": 0.23, "along a": 0.57, "along c": 0.66}, "hole_density_of_states_mass_mₑ": 0.72, "effective_density_of_valence_states_at_300_K_per_cm3": 1.5e+19, "valence_top_at": "near k = (0, 0, 0.13)", "distance_to_the_next_valence_band_eV": 0.0}, "ground_state": {"method": "r²SCAN+rVV10", "program": "dft", "energy_above_hull_meV_per_atom": 0, "magnetic_order": "none"}, "notes_on_the_results": {"notes": ["The remaining notes are on the crystal's structure and ground state.", "At its size, the gap in r²SCAN+rVV10 is typically 20 to 40% too narrow, by our tests, and can be under half the real one."]}, "run_times": {"this_property": ["r²SCAN+rVV10 single point with band energies, 7 runs (26 atoms, 40 k-points): from 13 s (bands at 1 k-point) to 1.9 min (bands at 320 k-points) on 16 vCPUs (AMD EPYC), summing to 6.8 min.", "BoltzTraP2, band interpolation and Boltzmann transport (26 atoms, 8 bands, 592 irreducible k-points): 14 s on 4 vCPUs (AMD EPYC).", "Together these used 1.8 vCPU-hours."]}}